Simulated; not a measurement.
{"material": "amorphous Mg₅₀Si₅₀ oxynitride with 40% N", "nominal_atomic_percent": {"Mg": 22.22, "N": 22.22, "O": 33.33, "Si": 22.22}, "how_its_cells_were_made": "The learned potential PET-MAD-S 1.6 cooled 6 melts of about 99 atoms (starting temperature 3700 to 4000 K) at 82 to 87 K/ps, with its pressure corrected to DFT's, to 45% of their starting temperature, and then to 300 K in a few ps. VASP, in r²SCAN+rVV10 without spin, then relaxed each glass's atoms and volume at 0 K. Springs kept the hot anions from pairing. So fast a quench leaves more disorder than a real glass has, and the composition may really crystallise or unmix.", "cell": "Number 6 of 6. One cell's values scatter about the glass's.", "atoms_in_the_cell": {"Mg": 22, "N": 22, "O": 33, "Si": 22}, "structure": {"method": "A learned potential's quench, last relaxed in r²SCAN+rVV10 by our DFT code.", "cubic_cell_side_angstrom": 10.404, "positions_angstrom": {"Mg": [[0.57, 2.97, 0.83], [6.02, 8.1, 3.01], [4.72, 0.51, 2.44], [10.0, 6.02, 5.85], [9.39, 8.78, 3.85], [10.11, 7.55, 9.5], [4.88, 9.21, 8.77], [7.94, 2.94, 6.21], [7.98, 5.22, 3.6], [8.97, 5.56, 1.0], [1.68, 7.87, 5.82], [5.4, 3.1, 3.98], [7.38, 9.43, 0.66], [4.18, 6.05, 7.96], [10.1, 0.42, 1.79], [2.9, 8.21, 1.03], [10.24, 10.38, 9.33], [7.09, 6.29, 8.19], [6.83, 8.26, 5.93], [3.77, 4.92, 2.31], [10.24, 1.79, 4.46], [2.04, 5.6, 0.28]], "N": [[5.04, 3.37, 1.62], [6.67, 1.75, 7.53], [2.44, 7.29, 4.02], [2.01, 3.19, 7.52], [7.71, 4.31, 7.8], [6.9, 2.87, 10.03], [0.42, 8.62, 8.02], [3.12, 8.43, 7.24], [4.36, 5.09, 4.45], [3.14, 9.89, 4.95], [4.16, 9.02, 2.39], [6.57, 1.37, 4.82], [1.83, 5.75, 6.07], [2.82, 9.56, 9.66], [1.59, 1.68, 5.27], [9.41, 9.12, 0.37], [9.66, 3.56, 9.8], [3.61, 1.95, 9.42], [8.32, 9.78, 7.11], [4.87, 3.93, 8.03], [3.85, 6.4, 0.88], [5.48, 9.82, 6.78]], "O": [[6.4, 7.73, 1.09], [0.51, 9.2, 2.6], [7.61, 4.42, 1.9], [5.38, 7.28, 9.09], [6.69, 0.16, 2.29], [9.03, 0.49, 3.66], [9.85, 2.28, 6.45], [7.41, 9.1, 4.23], [6.59, 10.02, 9.36], [10.32, 5.01, 7.57], [2.52, 3.72, 0.82], [0.31, 4.93, 1.6], [6.75, 6.59, 4.18], [8.72, 1.14, 9.05], [6.81, 4.23, 4.99], [4.13, 1.72, 6.43], [10.18, 8.18, 5.5], [0.37, 2.75, 2.87], [6.24, 5.35, 10.38], [4.79, 8.11, 4.91], [9.82, 4.88, 4.22], [2.05, 4.7, 3.51], [1.04, 1.06, 0.18], [3.37, 1.19, 1.23], [8.5, 7.17, 6.96], [3.98, 1.79, 3.79], [9.24, 7.19, 2.35], [5.78, 6.35, 6.61], [8.87, 6.08, 9.48], [1.01, 7.36, 0.62], [8.94, 1.76, 1.16], [1.4, 0.57, 7.8], [2.3, 5.62, 8.72]], "Si": [[3.48, 8.57, 3.8], [7.39, 0.29, 3.77], [1.03, 1.93, 6.8], [0.51, 4.34, 3.1], [8.53, 2.36, 10.17], [10.26, 8.18, 1.51], [1.59, 4.86, 7.48], [6.43, 3.3, 8.4], [4.15, 9.1, 6.08], [2.75, 5.74, 4.62], [5.37, 6.74, 0.28], [5.76, 1.01, 6.29], [2.61, 0.74, 10.21], [3.65, 2.78, 7.92], [9.13, 4.62, 8.67], [5.82, 5.61, 5.14], [1.99, 9.33, 8.14], [7.52, 0.34, 8.22], [6.43, 3.96, 0.85], [9.44, 8.58, 6.96], [3.79, 2.72, 0.63], [3.1, 1.18, 4.97]]}}, "density": {"method": "The volume that VASP's r²SCAN+rVV10 gave after the learned potential's quench.", "known_error": "It was 4% from the measured density (root mean square) in 45 oxide glasses and dense films.", "g_per_cm3": 2.93}, "thermal_conductivity": {"method": "Calculated by the harmonic theory of Allen and Feldman, in r²SCAN+rVV10 without spin, by our plane-wave PAW DFT code. That relaxed the cell's atoms again at its volume, to 0.003 eV/Å, and found its force constants by perturbation theory, at 500 eV and Γ. They were interpolated to 4×4×4 wavevectors, with the long-ranged forces of the Born charges. A mode's diffusivity sums its couplings to the others by the heat flux, and we gave that sum's delta function a Gaussian's standard deviation of 1.5 meV, which is four spacings of the lower half of the modes. The modes have Bose–Einstein statistics, and the structure is frozen at every temperature. Anharmonicity, the long free paths of sound waves, any electrons' heat and a film's interfaces are left out.", "known_error": "It usually reads low, and it failed its check on films. For about 55 bulk oxide glasses at room temperature, it gave a median 0.8 of the measured value, and 0.65 to 1.1 for eight in ten. About a quarter of those were measured as diffusivities, which we multiplied by our own heat capacities. For 19 oxide and nitride films the median was 0.8 too, but that range was 0.5 to 1.6, and it predicted the changes between one laboratory's films no better than assuming none. In–Zn and In–Ga–Zn oxides read 0.45 to 0.75, and no oxide of Hf or Zr could be checked. Other temperatures are nearly unchecked, and the cold values can be much lower still, as Si₃N₄'s was at 100 K.", "at_300_k_w_per_m_k": 1.22, "along_x_y_and_z_at_300_k_w_per_m_k": [1.3, 1.16, 1.2], "by_temperature_w_per_m_k": {"100 K": 0.534, "150 K": 0.803, "200 K": 0.992, "250 K": 1.12, "300 K": 1.22, "400 K": 1.34, "500 K": 1.41, "600 K": 1.45}}, "dielectric_response": {"method": "Perturbation theory in r²SCAN+rVV10 by our DFT code, on a shifted 2×2×2 mesh, with the ions' part from the harmonic modes at Γ. One soft mode can dominate that part in a cell.", "known_error": "These weren't themselves checked against measurements. In 356 oxide cells both constants were a median 2% above those of a method in VASP, whose static constant erred by about 25% against measured oxides. That one was 1.6 to 1.8 times too high for five of nine films with much La or Zr, and only 0.4 to 0.6 of the four highest measured constants, those of Nb₂O₅, SrTa₂O₆, LaLuO₃ and a bismuth borate.", "electronic_dielectric_constant": 3.19, "static_dielectric_constant": 11.6, "mean_born_charges_e": {"Mg": 2.06, "N": -2.22, "O": -1.9, "Si": 3.0}}, "run_times": ["r²SCAN+rVV10 relaxation, perturbation theory with a field and Allen–Feldman sums in our DFT code (99 atoms): 449 s on 16 vCPUs (AMD EPYC)."]}